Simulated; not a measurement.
{"formula": "FeF3", "space_group": "Pm-3m", "property": "phonon spectrum", "method": {"name": "harmonic phonons by finite displacements in r²SCAN+U", "program": "Our DFT code for the forces and phonopy 4.13 for the interpolation, with our own scripts for the force constants and sums", "known_error": "In our tests of r²SCAN, 11 of 136 crystals with a measured structure had an imaginary mode, and in 7 crystals whose lowest mode was at 20i to 73i cm⁻¹, VASP's lay within 9 cm⁻¹ of it."}, "notes": ["The force constants are from frozen waves at 6 distinct wavevectors, on a superlattice that is at least 13 Å across.", "The LO–TO splitting is from Born charges and ε∞ found by perturbation theory in our DFT code with PBEsol+U, on the crystal as relaxed in PBEsol+U, with a U of 3.5 eV on Fe, so the longitudinal modes and the highest frequency are less sure than the rest.", "The optical frequencies at Γ are without the shift of the longitudinal modes.", "The zone's boundary is listed only where a wave doubles the cell.", "The dispersion's lines are in the reciprocal axes of the conventional cell, and run from Γ up to the wave that doubles the primitive cell. A point with * is interpolated, which is least sure for the lowest branches, and can make a real mode imaginary. At ζ = 0 the longitudinal modes have their shift for that direction.", "A negative frequency is an imaginary one.", "The remaining notes are on the crystal's structure and ground state.", "In our tests on five chlorides and bromides, the gap in r²SCAN with a U was up to 1.5 eV too narrow. We have tested no fluoride, whose gap may be several eV too narrow.", "r²SCAN+U can choose the wrong magnetic order, or give one to a crystal that really has none."], "caution": "Some of these results are doubtful; see the notes after them.", "structure": {"cell": {"a": 3.855}, "sites": [["Fe", "1a", 0, 0, 0], ["F", "3d", 0.5, 0, 0]], "relaxed_in": "r²SCAN+U (U = 2.5 eV on Fe)", "starting_structure": "a calculated one from the Materials Project"}, "values": {"has_imaginary_modes": true, "most_imaginary_frequency_cm-1": -48, "most_imaginary_at": "R", "highest_frequency_cm-1": 670, "optical_frequencies_at_gamma_cm-1": [155, 155, 155, 205, 205, 205, 521, 521, 521], "highest_longitudinal_frequency_at_gamma_cm-1": 670, "frequencies_at_zone_boundary_cm-1": {"R": [-48, -48, -48, 268, 268, 268, 360, 360, 360, 442, 442, 661], "M": [-47, 124, 180, 180, 185, 185, 272, 376, 376, 443, 512, 630], "X": [73, 73, 161, 186, 186, 188, 188, 198, 408, 516, 516, 590]}, "dispersion_cm-1": {"(ζ, 0, 0)": {"ζ = 0": [0, 0, 0, 155, 155, 155, 205, 205, 272, 521, 521, 670], "ζ = 1/8*": [31, 31, 94, 156, 158, 158, 205, 205, 285, 520, 520, 665], "ζ = 1/4*": [55, 55, 158, 160, 165, 165, 202, 202, 324, 519, 519, 647], "ζ = 3/8*": [69, 69, 160, 176, 176, 190, 196, 196, 378, 517, 517, 613], "ζ = 1/2": [73, 73, 161, 186, 186, 188, 188, 198, 408, 516, 516, 590]}, "(ζ, ζ, 0)": {"ζ = 0": [0, 0, 0, 155, 155, 155, 205, 205, 272, 521, 521, 670], "ζ = 1/8*": [45, 86, 107, 149, 160, 168, 204, 223, 286, 511, 519, 667], "ζ = 1/4": [82, 106, 152, 162, 171, 197, 215, 280, 321, 487, 516, 655], "ζ = 3/8*": [49, 112, 173, 177, 181, 188, 258, 345, 359, 459, 513, 638], "ζ = 1/2": [-47, 124, 180, 180, 185, 185, 272, 376, 376, 443, 512, 630]}, "(ζ, ζ, ζ)": {"ζ = 0": [0, 0, 0, 155, 155, 155, 205, 205, 272, 521, 521, 670], "ζ = 1/8*": [89, 89, 121, 143, 169, 169, 223, 223, 287, 510, 510, 670], "ζ = 1/4*": [106, 107, 107, 210, 214, 214, 274, 274, 316, 485, 485, 670], "ζ = 3/8*": [41, 55, 55, 255, 255, 256, 331, 331, 344, 457, 457, 666], "ζ = 1/2": [-48, -48, -48, 268, 268, 268, 360, 360, 360, 442, 442, 661]}}, "density_of_states": {"bin_width_cm-1": 40, "percent_of_modes": [1, 4, 11, 9, 12, 14, 9, 4, 5, 5, 0, 6, 11, 0, 0, 2, 6], "percent_imaginary": 1.0}, "mean_frequency_cm-1": null, "zero_point_energy_meV_per_atom": null, "vibrational_entropy_J_per_K_mol_atoms": null, "isochoric_heat_capacity_J_per_K_mol_atoms": null}, "ground_state": {"method": "r²SCAN+U", "program": "our DFT code", "energy_above_hull_meV_per_atom": 9, "magnetic_order": "antiferromagnetic"}, "notes_on_the_results": {"notes": ["There are imaginary modes at 2 of the 6 wavevectors that were calculated. The lowest calculated mode is 48i cm⁻¹ at R. It has 100% of its kinetic energy on F. F moves furthest. So the crystal would distort at 0 K, unless zero-point motion prevents it. Heat can make such a structure stable, which harmonic phonons can't show.", "The sums over the modes don't count as values, since they need every mode to be real. With every imaginary mode, which is 1.0% of all, taken as a real one of the same size, the sums over the zone give a mean frequency of 284 cm⁻¹, a zero-point energy of 52.8 meV per atom, and at 298 K an entropy of 24.7 and a heat capacity of 20.8 J/(K·mol of atoms). The lowest gap in the spectrum runs from 408 to 441 cm⁻¹.", "The forces are those of its calculated antiferromagnetic order at 0 K.", "The remaining notes are on the crystal's structure and ground state.", "The crystal's relaxation began in space group P321 with 12 atoms in the primitive cell, and ended within 0.03 Å of the higher symmetry of space group Pm-3m.", "The crystal lies 9 meV per atom above another structure of this formula, a measured one (COD 1000476) in space group R-3c."]}, "run_times": {"this_property": ["Our DFT code, r²SCAN+U single point, 4 runs (8 atoms, 128 k-points, spin-polarised): 7 to 23 s each on 4 vCPUs (AMD EPYC), summing to 60 s.", "Our DFT code, r²SCAN+U single point, 9 runs (spin-polarised): from 8 s (16 atoms, 64 k-points) to 18 s (32 atoms, 32 k-points) on 16 vCPUs (AMD EPYC), summing to 1.9 min.", "Our DFT code, PBEsol+U single point, 2 runs (spin-polarised): 6 s (8 atoms, 7×7×7 k-mesh) and 14 s (24 atoms, 36 k-points) on 4 vCPUs (AMD EPYC).", "Our DFT code, PBEsol+U relaxation, 2 runs (24 atoms, spin-polarised): 13 s (36 k-points, 6 steps) and 17 s (144 k-points, 2 steps) on 16 vCPUs (AMD EPYC).", "Our DFT code, PBEsol+U single point with band energies, 2 runs (8 atoms, 7×7×7 k-mesh, spin-polarised): 7 s (bands at 22 k-points) and 9 s (bands at 33 k-points) on 4 vCPUs (AMD EPYC).", "Our DFT code, PBEsol+U DFPT permittivity and Born charges with their ground state (8 atoms, 5×5×5 k-mesh, further k-points of its own for the field's response, spin-polarised): 19 s on 4 vCPUs (AMD EPYC).", "phonopy, phonon spectrum and thermal properties from given force constants (4 atoms): 2 s on 4 vCPUs (AMD EPYC).", "phonopy, phonon density of states from given force constants (4 atoms): 2 s on 4 vCPUs (AMD EPYC).", "phonopy, phonon dispersion from given force constants (4 atoms): 2 s on 4 vCPUs (AMD EPYC).", "Together these used 47 vCPU-minutes."]}}